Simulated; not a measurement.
{"formula": "Y2CdS4", "space_group": "Fd-3m", "property": "electric field gradients and quadrupole couplings", "method": {"name": "r²SCAN+rVV10", "program": "dft", "known_error": "In our tests on 74 crystals, 83 quadrupole couplings of various elements lay typically 10% from the measured ones, and within 25% four times in five, though small ones can be far off."}, "notes": ["The gradients are for atoms at rest. Vzz is the tensor's principal value of largest size. A coupling is the size of eQVzz/h, for the isotope's tabulated quadrupole moment Q (Stone, IAEA, INDC(NDS)-0833, 2021).", "The remaining notes are on the crystal's structure and ground state.", "The gap in r²SCAN+rVV10 is typically 20 to 30% too narrow, by our tests."], "caution": "The crystal's structure or ground state is in some doubt; see the notes after the results.", "values": {"sites": {"Y": {"Vzz_1e21_V_per_m2": -0.013, "asymmetry": 0.0}, "Cd": {"Vzz_1e21_V_per_m2": 0.0}, "S": {"Vzz_1e21_V_per_m2": 5.79, "asymmetry": 0.0, "Vzz_axis": "along ⟨111⟩ (towards a neighbouring Cd)", "isotope": "33S", "quadrupole_coupling_size_MHz": 9.71, "highest_NQR_line_MHz": 4.86}}}, "structure": {"origin_choice": 2, "cell": {"a": 11.206}, "sites": [["Y", "16c", 0, 0, 0], ["Cd", "8b", 0.375, 0.375, 0.375], ["S", "32e", 0.2434, 0.2434, 0.2434]], "relaxed_in": "r²SCAN+rVV10", "starting_structure": "a calculated one from the Materials Project"}, "ground_state": {"method": "r²SCAN+rVV10", "program": "dft", "energy_above_hull_meV_per_atom": 6, "magnetic_order": "none"}, "notes_on_the_results": {"notes": ["Among the atoms of S, Vzz lies along 4 different directions.", "By Löwdin's projections, S's p orbital along the axis of Vzz holds 1.61 electrons, and the two across it 1.67 each on average. These counts move charge from anions to cations, so they compare only between sites with like neighbours, and to about 0.03 electron. In our tests an imbalance of under 0.2 electron followed the gradient poorly.", "The remaining notes are on the crystal's structure and ground state.", "Learned potentials relaxed some other structures of this formula and put them higher, and DFT didn't calculate them, so one may still be lower."]}, "run_times": {"this_property": ["r²SCAN+rVV10 single point with electric field gradients (14 atoms, 5×5×5 k-mesh): 11 s on 4 vCPUs (AMD EPYC).", "r²SCAN+rVV10 single point (14 atoms, 5×5×5 k-mesh): 23 s on 4 vCPUs (AMD EPYC).", "Together these used 2.3 vCPU-minutes."]}}